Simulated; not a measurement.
{"formula": "Rb4SrBr6", "space_group": "R-3c", "property": "orbital make-up of the electronic states", "method": {"name": "r²SCAN+rVV10, with Löwdin's projections of the states", "program": "our DFT code", "known_error": "In our tests on 61 crystals, our DFT code and VASP agreed within 0.05 eV on a centre and 1 point on a share nine times in ten, but another choice of orbitals often changes a share by 10 to 60% of itself, and typically moves a centre by 0.1 eV, or by 0.3 for an early metal's d and 0.7 for a metal's p."}, "notes": ["Our DFT code projects the states on free atoms' orbitals, made orthogonal by Löwdin's method, and our own script averages over energy, so counts and shares are approximate.", "A shell's centre is the mean energy of the middle 80% of its filled states, over all its element's atoms, and its marks are the means around their 10% and 90% points. Its count includes its share of the bonds, so a formally empty shell has one too.", "Energies are from the valence-band top, and states are counted down to −17 eV. A shell may have gaps between its marks, so its centre is a mean and needn't be a level. Weight in a distant band can pull a mark far out, and the centre too.", "The shares of the highest filled and the lowest empty state are means over any states that are degenerate with them. Those within 0.3 eV can differ, since a flatter band nearby can outweigh that state.", "The empty d shell of Sr is projected on for the shares, and not for the counts.", "The d shell of Sr is wide enough to take in part of the neighbours' states, so its weight in the filled states can be too high.", "These states are calculated without spin–orbit coupling, which would split Br 4p and Rb 4p.", "The remaining notes are on the crystal's structure and ground state.", "The gap of a halide in r²SCAN+rVV10 is typically 25 to 35% too narrow, by our tests."], "caution": "Some of these results are doubtful; see the notes after them.", "values": {"filled_shells": {"Rb 4p": {"electrons_per_atom": 6.0, "centre_eV": -8.97, "lower_mark_eV": -9.0, "upper_mark_eV": -8.9}, "Br 4p": {"electrons_per_atom": 5.8, "centre_eV": -0.7, "lower_mark_eV": -1.3, "upper_mark_eV": -0.1}}, "shares_within_0.3_eV_of_the_valence_band_top_percent": {"Br 4p": 98, "Sr 4d": 1, "the rest": 1}, "shares_within_0.3_eV_of_the_conduction_band_bottom_percent": {"Br 4p": 2, "Sr 4d": 1, "the rest": 97}, "shares_of_the_highest_filled_state_percent": {"Br 4p": 99, "the rest": 1}, "shares_of_the_lowest_empty_state_percent": {"the rest": 100}}, "structure": {"cell": {"a": 13.23, "c": 16.452}, "sites": [["Rb", "6a", 0, 0, 0.25], ["Rb", "18e", 0.378, 0, 0.25], ["Sr", "6b", 0, 0, 0], ["Br", "36f", 0.032, 0.1986, 0.3936]], "relaxed_in": "r²SCAN+rVV10", "starting_structure": "a calculated one from the Alexandria database"}, "ground_state": {"method": "r²SCAN+rVV10", "program": "our DFT code", "energy_above_hull_meV_per_atom": 10, "magnetic_order": "none"}, "notes_on_the_results": {"notes": ["The highest energy at which Rb 4p holds most of the states is −8.85 eV, and the next band begins 7.10 eV above that.", "The rest of the states lies in shells that aren't named, such as most elements' outer s, or in no orbital, as between the atoms. At the conduction-band bottom it is so large that the named shells are a poor description. Most metals' empty p shells aren't projected on, so their neighbours' counts and shares take in part of that weight."]}, "run_times": {"this_property": ["Our DFT code, r²SCAN+rVV10 single point with density of states, 2 runs (22 atoms, 3×3×3 k-mesh, 6×6×6 k-mesh for the density of states): 23 to 57 s each on 16 vCPUs.", "Of these, the runs added for the analysis of the shells (methods run: r²SCAN+rVV10) used 15 vCPU-minutes.", "Of these, the runs added for the analysis of the band edges (methods run: r²SCAN+rVV10) used 6.1 vCPU-minutes.", "A calculation may also rest on runs that weren't added for it."]}}